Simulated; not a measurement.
{"formula": "Rh2MnSi", "space_group": "P4/mmm", "property": "optical response and colour of a metal", "method": {"name": "r²SCAN", "program": "dft", "known_error": "In our tests on 21 metals, its reflectance near 633 nm missed the measured one by 4 percentage points in the median, but by 19 to 28 in copper, TiN and AuAl₂, and in an earlier test by 38 in VN."}, "notes": ["The spectrum is that of independent particles, without local fields or spin–orbit coupling. The free electrons' damping isn't calculated, but taken as 0.1 eV. The transitions between bands are smeared by 0.1 eV, and their lifetimes, which would smooth peaks and dips, are left out.", "A reflectance is a flat surface's at normal incidence, and the colour is that of its mirror reflection in daylight. They and ε are means over polarisations. The film is free-standing and has that mean ε, and the sunlight is AM1.5G. The sphere is far smaller than the wavelength, and a value for a range is a mean over photon energy. The dip is the lowest clear local minimum from 390 to 750 nm, and its place is only rough.", "These are the figures of the magnetic order that is given, and can change much with that order. The plasma energy and colour can be far off if the moments are false.", "The lowest plasmon is taken as the first energy at which ε₁ rises through zero with an ε₂ under 2, or under 5 if that zero is sharp. The strongest peak of energy loss can lie far higher. Over 8 eV ε₁ often grazes zero, so the plasmon can be many eV wide, and another zero could have counted. Its energy hasn't been tested against measurement.", "The remaining notes are on the crystal's structure and ground state.", "r²SCAN can give a metal moments that are too large, or that the real one lacks, and can choose the wrong order."], "structure": {"cell": {"a": 4.157, "c": 3.067}, "sites": [["Rh", "2e", 0, 0.5, 0.5], ["Mn", "1a", 0, 0, 0], ["Si", "1c", 0.5, 0.5, 0]], "relaxed_in": "r²SCAN", "starting_structure": "a calculated one from the Open Quantum Materials Database"}, "values": {"unscreened_plasma_energy_of_free_electrons_eV": 3.31, "least_unscreened_plasma_energy_over_polarisations_eV": 2.82, "polarisation_of_plasmon_and_onset": "along c", "lowest_plasmon_eV": 18.54, "interband_onset_eV": null, "reflectance_percent": {"450 nm": 40, "550 nm": 42, "633 nm": 45, "650 nm": 46}, "permittivity_at_633_nm": {"ε1": 3.6, "ε2": 15}, "dip_in_reflectance": {"wavelength_nm": 460, "reflectance_percent": 40}, "interband_ε2": {"0.5 eV": 38, "0.75 eV": 35, "1 eV": 34, "1.25 eV": 28, "1.5 eV": 20, "2 eV": 15, "3 eV": 13, "5 eV": 10}, "colour_CIELAB": {"L*": 71, "a*": 1, "b*": 3, "C*": 3}, "sunlight_absorbed_by_an_opaque_piece_percent": 49, "daylight_through_a_10_nm_film_percent": 31, "width_of_hyperbolic_range_eV": 0.0, "absorption_of_a_small_sphere_in_water_um2_per_um3": {"400 to 700 nm": 13, "700 to 1350 nm": 6.0}, "mean_interband_ε2_from_800_to_2500_nm": 31}, "ground_state": {"method": "r²SCAN", "program": "dft", "energy_above_hull_meV_per_atom": 78, "magnetic_order": "ferromagnetic"}, "notes_on_the_results": {"notes": ["The free electrons' plasma energy is 3.31 eV (2.8 across c and 4.1 along c). The plasmon is given for light polarised along c, where the crystal conducts best. That polarisation's ε₁ first rises through zero at 1.59 eV, but with an ε₂ of 14 that is too damped to count as a plasmon. The lowest zero that is sharp, or has little loss, is the plasmon at 18.54 eV.", "Up to 8 eV, the mean ε₂ of the transitions between bands has a local peak of 16 at 3.5 eV. For light polarised along c, the ε₂ of the transitions between bands is already over 1 at 0.3 eV, the lowest energy that is looked at, so no onset is given. A clear window, in which it stays under 1 just above the plasmon, is looked for only where the plasmon lies under 5 eV.", "At 633 nm, depending on the polarisation, it reflects 48% across c and 40% along c, a contrast of 8 points.", "The absorption of a small sphere of it in water has no strong, clear peak between 0.5 and 5 eV, but rises to 47 μm² per μm³ by 5 eV. The sphere's plasmon needs ε₁ near −3.5 and a small ε₂.", "From 0.41 eV to 1.59 eV, ε₁ is negative for one polarisation and positive for another, and that is the widest of several such stretches. But to count as hyperbolic it has to be larger in size than ε₂ in both, and no such range is 0.05 eV wide. Within that stretch it comes nearest at 0.65 eV, where ε is 16 + 37i across c and −18 + 40i along c.", "The remaining notes are on the crystal's structure and ground state.", "The crystal lies 78 meV per atom above another structure of this formula, one from the Materials Project in space group Fm-3m."]}, "run_times": {"this_property": ["r²SCAN single point with independent-particle optics (4 atoms, 3,840 k-points, 960-point k-mesh for the optics, 64 bands, k·p interpolation between the k-points, spin-polarised): 3.0 min on 4 vCPUs (Intel Xeon)."]}}